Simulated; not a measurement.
{"formula": "Y2AgGa", "space_group": "Amm2", "property": "plasma frequency and Fermi velocity", "method": {"name": "r²SCAN", "program": "The DFT code and BoltzTraP2 26.3.1", "known_error": "In our tests on 28 metals, its plasma frequencies missed the measured ones by 13% in the median and were mostly too high, most of all in the magnets Fe and FeSn, at 1.7 and 2.6 times the measured."}, "notes": ["BoltzTraP2 interpolated the bands from 369 irreducible k-points. The sums over the Fermi surface are at 300 K, without spin–orbit coupling. The plasma frequency is Drude's, unscreened. All electrons are taken to have one mean free path λ, which isn't calculated. Correlations that make electrons heavier are left out.", "These are the figures of the magnetic order that is given, and can change much with that order."], "caution": "The crystal's structure or ground state is in some doubt; see the notes after the results.", "structure": {"cell": {"a": 4.54, "b": 3.794, "c": 11.24}, "sites": [["Y", "2a", 0, 0, 0], ["Y", "2b", 0.5, 0, 0.291], ["Ag", "2a", 0, 0, 0.718], ["Ga", "2b", 0.5, 0, 0.5649]], "relaxed_in": "r²SCAN", "starting_structure": "a guess, made by putting other elements into a known structure and scaling its cell"}, "values": {"plasma_frequency_eV": 3.2, "rms_fermi_velocity_1e5_m_per_s": 3.86, "resistivity_times_mean_free_path_1e-16_ohm_m2": 19.7, "lowest_plasma_frequency_eV": 2.26, "highest_plasma_frequency_eV": 4.42, "resistivity_times_mean_free_path_along_best_axis_1e-16_ohm_m2": 11.4, "resistivity_times_mean_free_path_along_worst_axis_1e-16_ohm_m2": 36.1, "spin_polarisation_of_current_percent": 2}, "ground_state": {"method": "r²SCAN", "program": "dft", "energy_above_hull_meV_per_atom": 48, "magnetic_order": "ferromagnetic", "kind_of_order_is_decided_in_this_method": false}, "notes_on_the_results": {"notes": ["The plasma frequency is 4.42 eV along b, 2.49 along a and 2.26 along c, with a root mean square of 3.20.", "The resistivity times λ is 11.4 × 10⁻¹⁶ Ω m² along b, 27.5 along a and 36.1 along c, with a harmonic mean of 19.7.", "The mean plasma frequency is 2.29 eV for the majority spin and 2.24 eV for the minority spin, which add in squares. In these sums the two spins have 0.38 and 0.26 states per eV and atom, with root-mean-square velocities of 3.57 and 4.26 × 10⁵ m/s. With one relaxation time, the current's spin polarisation is 2%, in favour of the majority spin.", "The remaining notes are on the crystal's structure and ground state.", "Another structure of this formula, one from the Materials Project in space group Fm-3m, lies 26 meV per atom below the crystal.", "The magnetic order is undecided, since the lowest states are too close to rank with confidence. DFT often gives a metal weak moments that the real one lacks, so this one's may not be real."]}, "run_times": {"this_property": ["r²SCAN single point with band energies, 3 runs (4 atoms, 2,160 k-points, spin-polarised): from 27 s (bands at 136 k-points) to 74 s (bands at 320 k-points) on 16 vCPUs, summing to 2.8 min.", "BoltzTraP2, band interpolation and Boltzmann transport, 2 runs (4 atoms, 9 bands): 5 s (136 irreducible k-points) and 5 s (369 irreducible k-points) on 4 vCPUs (Intel Xeon).", "Together these used 45 vCPU-minutes."]}}